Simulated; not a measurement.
{"formula": "Y2ScCu", "space_group": "P4mm", "property": "a calculation that gave no result", "of": {"calculation": "magnetocrystalline anisotropy", "settings": {"functional": "r2SCAN", "self-consistent": false}}, "method": {"name": "magnetocrystalline anisotropy, for the crystal as relaxed in r²SCAN", "program": "dft"}, "notes": ["The remaining notes are on the crystal's structure and ground state.", "r²SCAN can give a metal moments that are too large, or that the real one lacks, and can choose the wrong order."], "caution": "The crystal's structure or ground state is in some doubt; see the notes after the results.", "structure": {"cell": {"a": 3.433, "c": 8.528}, "sites": [["Y", "1a", 0, 0, 0], ["Y", "1b", 0.5, 0.5, 0.3399], ["Sc", "1a", 0, 0, 0.6241], ["Cu", "1b", 0.5, 0.5, 0.7859]], "relaxed_in": "r²SCAN", "starting_structure": "a calculated one from the Alexandria database"}, "ground_state": {"method": "r²SCAN", "program": "dft", "energy_above_hull_meV_per_atom": 83, "magnetic_order": "ferromagnetic", "kind_of_order_is_decided_in_this_method": false}, "notes_on_the_results": {"notes": ["The anisotropy is not settled, since the spins' response to spin–orbit coupling could not be solved.", "The remaining notes are on the crystal's structure and ground state.", "The magnetic order is undecided, since the lowest states are too close to rank with confidence."]}, "run_times": {"this_calculation": ["r²SCAN single point with force-theorem magnetic anisotropy, stopped by an error (4 atoms, 432 k-points, spin-polarised): 25 s on 16 vCPUs (Intel Xeon)."]}}